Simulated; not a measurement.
{"formula": "KAg2SbS4", "space_group": "I-42m", "property": "relaxed structure and ground state", "method": {"name": "B3LYP", "program": "dft", "in_general": "The crystal is relaxed with density functional theory in a plane-wave PAW code, using B3LYP, a hybrid functional that was fitted to molecules, with a fifth of exact exchange, with spin. DFT starts from a learned potential's guess (PET-MAD or PET-OMat) where that lies near the starting structure, and from the starting structure too where the guess goes far. A few collinear magnetic orders are tried wherever a moment survives, and the relaxation keeps the starting symmetry unless such an order lowers it. All this is at 0 K, for perfectly ordered crystals, without zero-point energy, spin–orbit coupling, a Hubbard U or long-range dispersion forces. Here r²SCAN relaxes each crystal first and searches its magnetic orders. B3LYP then relaxes it again on a coarser k-mesh, and its energy is corrected to the usual mesh by the change that r²SCAN shows between the two. In HSE06, where we tested it, that leaves an error of about 2 meV per atom in an insulator, and up to 20 in a metal. Where both functionals give a crystal no moments and a gap of over 0.15 eV, and r²SCAN shows that the coarser mesh displaces its structure, that is corrected in the same way."}, "structure": {"cell": {"a": 6.818, "c": 9.68}, "sites": [["K", "2a", 0, 0, 0], ["Ag", "4d", 0, 0.5, 0.25], ["Sb", "2b", 0, 0, 0.5], ["S", "8i", 0.2, 0.2, 0.3574]], "relaxed_in": "B3LYP", "starting_structure": "a measured one from the Crystallography Open Database", "before_relaxation": {"space_group": "I-42m", "cell": {"a": 6.886, "c": 8.438}, "sites": [["K", "2a", 0, 0, 0], ["Ag", "4d", 0, 0.5, 0.25], ["Sb", "2b", 0, 0, 0.5], ["S", "8i", 0.199, 0.199, 0.342]]}}, "values": {"volume_Å3_per_atom": 28.12, "density_g_per_cm3": 3.73, "band_gap_eV": 2.06, "least_direct_gap_eV": 2.43, "magnetic_order": "none"}, "measured": ["Measured at an unlisted temperature: a = 6.886 Å and c = 8.438 Å (Schimek et al., Journal of Solid State Chemistry, 1996; COD 1509659). The relaxed volume is 12.5% larger. In the measured cell, the relaxed fractional coordinates put every atom within 0.13 Å of its measured place."], "notes_on_the_results": {"notes": ["Relaxed KAg₂SbS₄: space group I-42m, 8 atoms in the primitive cell, 28.12 Å³ per atom, 3.73 g/cm³", "Neighbours: K has 8 S (4 at 3.20 and 4 at 3.96 Å). Ag has 4 S at 2.67 Å [AgS₄, with angles of 99 and 134°]. Sb has 4 S at 2.37 Å [SbS₄ tetrahedron]. S has 1 Sb at 2.37 Å, 2 Ag at 2.67 Å and 2 K at 3.20 and 3.96 Å.", "Elemental Sb couldn't be calculated in B3LYP, so there is no formation energy.", "Magnetism: no moments. No lower state with moments came from a search in r²SCAN, or from a start with high spins in B3LYP.", "r²SCAN had relaxed the crystal to 25.39 Å³ per atom.", "Band gap (B3LYP): 2.06 eV, indirect, from the zone-boundary point k = (0.5, 0, 0.5) to Γ. The least direct gap is 2.43 eV, at Γ. On this structure r²SCAN's gap is 1.10 eV, and its least direct gap is 1.49 eV. Here k is in the reciprocal axes of the conventional cell."]}, "run_times": {"this_calculation": ["r²SCAN single point, 5 runs (8 atoms): from 12 s (75 k-points, spin-polarised) to 22 s (6×6×6 k-mesh) on 4 vCPUs (Intel Xeon), summing to 83 s.", "r²SCAN relaxation, 2 runs (8 atoms): 18 s (75 k-points, 6 steps) and 20 s (5×5×5 k-mesh, 2 steps) on 4 vCPUs (Intel Xeon).", "B3LYP single point, 2 runs (8 atoms, 75 k-points): 25 s and 45 s (spin-polarised) on 16 vCPUs (AMD EPYC).", "B3LYP single point, 2 runs (8 atoms, 75 k-points): 37 s and 53 s (spin-polarised) on 16 vCPUs.", "PBEsol+U single point (8 atoms, 16 k-points, spin-polarised): 8 s on 4 vCPUs (Intel Xeon).", "B3LYP relaxation, 2 runs (8 atoms, 75 k-points): 23 s (2 steps) and 1.9 min (7 steps) on 16 vCPUs.", "r²SCAN single point with band energies, 2 runs (8 atoms, 75 k-points): 6 s (bands at 8 k-points) and 11 s (bands at 34 k-points) on 4 vCPUs (Intel Xeon).", "B3LYP single point with band energies (8 atoms, 75 k-points, bands at 3 k-points): 35 s on 16 vCPUs (AMD EPYC).", "Together these used 99 vCPU-minutes."]}}